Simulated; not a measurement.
{"formula": "La2AlSi", "space_group": "Amm2", "property": "plasma frequency and Fermi velocity", "method": {"name": "r²SCAN", "program": "The DFT code and BoltzTraP2 26.3.1", "known_error": "In our tests on 28 metals, its plasma frequencies missed the measured ones by 13% in the median and were mostly too high, most of all in the magnets Fe and FeSn, at 1.7 and 2.6 times the measured."}, "notes": ["BoltzTraP2 interpolated the bands from 270 irreducible k-points. The sums over the Fermi surface are at 300 K, without spin–orbit coupling, averaged over magnetic domains. The plasma frequency is Drude's, unscreened. All electrons are taken to have one mean free path λ, which isn't calculated. Correlations that make electrons heavier are left out.", "These are the figures of the magnetic order that is given, and can change much with that order.", "The remaining notes are on the crystal's structure and ground state.", "r²SCAN can give a metal moments that are too large, or that the real one lacks, and can choose the wrong order."], "values": {"plasma_frequency_eV": 2.33, "rms_fermi_velocity_1e5_m_per_s": 3.64, "resistivity_times_mean_free_path_1e-16_ohm_m2": 35.8, "lowest_plasma_frequency_eV": 1.7, "highest_plasma_frequency_eV": 3.13, "resistivity_times_mean_free_path_along_best_axis_1e-16_ohm_m2": 22.2, "resistivity_times_mean_free_path_along_worst_axis_1e-16_ohm_m2": 64.8}, "structure": {"cell": {"a": 4.161, "b": 4.576, "c": 11.637}, "sites": [["La", "2a", 0, 0, 0], ["La", "2b", 0.5, 0, 0.2871], ["Al", "2a", 0, 0, 0.7055], ["Si", "2b", 0.5, 0, 0.5758]], "relaxed_in": "r²SCAN", "starting_structure": "a calculated one from the Alexandria database"}, "ground_state": {"method": "r²SCAN", "program": "dft", "energy_above_hull_meV_per_atom": 0, "magnetic_order": "antiferromagnetic"}, "notes_on_the_results": {"notes": ["The plasma frequency is 3.13 eV along a, 1.90 along c and 1.70 along b, with a root mean square of 2.33. On their own k-mesh, these sums have 0.44 states per eV and atom at the Fermi level.", "The resistivity times λ is 22.2 × 10⁻¹⁶ Ω m² along a, 43.0 along c and 64.8 along b, with a harmonic mean of 35.8."]}, "run_times": {"this_property": ["r²SCAN single point with band energies, 3 runs (8 atoms, 880 k-points, spin-polarised): from 84 s (bands at 98 k-points) to 94 s (bands at 320 k-points) on 16 vCPUs (AMD EPYC), summing to 4.5 min.", "BoltzTraP2, band interpolation and Boltzmann transport, 2 runs (8 atoms): 4 s (10 bands, 98 irreducible k-points) and 4 s (12 bands, 270 irreducible k-points) on 4 vCPUs (Intel Xeon).", "Together these used 73 vCPU-minutes."]}}